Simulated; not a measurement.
{"formula": "Ba2RhPt4Sb3", "space_group": "P-4m2", "property": "magnetic moments under pressure", "method": {"name": "r²SCAN, from cells of slightly less and more volume with the shape and atoms relaxed, at 0 K", "program": "dft", "known_error": "In our tests of r²SCAN on three strongly magnetic metals, the net moment's fall with pressure was within 12% of the measured one in two of them, but three times too small in YFe₂, and in 29 crystals whose d ln m/d ln V was 1 or more, another meta-GGA found no magnetic order in half, and typically differed by a factor of two in the rest."}, "notes": ["The values leave out spin–orbit coupling.", "The remaining notes are on the crystal's structure and ground state.", "The magnetic orders were compared without spin–orbit coupling, which is strong on Rh, and can change which is lowest.", "r²SCAN can give a metal moments that are too large, or that the real one lacks, and can choose the wrong order."], "caution": "Some of these results are doubtful; see the notes after them.", "structure": {"cell": {"a": 4.703, "c": 10.55}, "sites": [["Ba", "2g", 0, 0.5, 0.2456], ["Rh", "1a", 0, 0, 0], ["Pt", "1c", 0.5, 0.5, 0.5], ["Pt", "1d", 0, 0, 0.5], ["Pt", "2g", 0, 0.5, 0.8817], ["Sb", "1b", 0.5, 0.5, 0], ["Sb", "2g", 0, 0.5, 0.6262]], "relaxed_in": "r²SCAN", "starting_structure": "a calculated one from the Alexandria database"}, "values": {"log_moment_slope_with_log_volume": 0.99, "hydrostatic_bulk_modulus_GPa": 99.8}, "ground_state": {"method": "r²SCAN", "program": "dft", "energy_above_hull_meV_per_atom": 95, "magnetic_order": "ferromagnetic"}, "notes_on_the_results": {"notes": ["With 2% less and more volume (steps of 0.02 in ln V), and the shape and atoms relaxed, in the same magnetic order, the pressure changes by +2.11 and −1.88 GPa, which is a bulk modulus of 99.8 GPa. Each 1% of volume changes a by 0.38% and c by 0.25%.", "The integral of the spin density's size, which is 0.15 μB per atom, changes by −2.01% when squeezed and by +1.94% when stretched, so d ln m/d ln V is 0.99. The net moment changes by −0.019 and +0.018 μB per formula unit.", "A small strain leads to a lower energy, so the structure may be unstable, and these results are for it with its symmetry kept."]}, "run_times": {"this_property": ["r²SCAN relaxation in a fixed cell, 5 runs (10 atoms, 384 k-points, spin-polarised): from 38 s (3 steps) to 62 s (4 steps) on 16 vCPUs (Intel Xeon), summing to 4.1 min."]}}